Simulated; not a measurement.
{"formula": "Sr2AlTaO6", "space_group": "P4/mmm", "property": "effective masses", "method": {"name": "r²SCAN without spin–orbit coupling or phonons, as the bare bands' conductivity masses, averaged over each edge's carriers at 300 K", "program": "The DFT code and BoltzTraP2 26.3.1", "known_error": "In our tests against HSE06 with spin–orbit coupling, r²SCAN's mean masses were 8% off for the electrons of 12 semiconductors and 13% off for the holes of nine, which were mostly too light."}, "notes": ["A carrier's mass is the harmonic mean over directions.", "The distance to the next band is the least at one k-point, among the states within 0.1 eV of the edge.", "Values are capped at 50 mₑ. A heavier mass is only rough, and the interpolation's noise can make it far too light.", "The remaining notes are on the crystal's structure and ground state.", "The gap in r²SCAN is typically 20 to 30% too narrow, by our tests."], "structure": {"cell": {"a": 3.927, "c": 7.808}, "sites": [["Sr", "2g", 0, 0, 0.2163], ["Al", "1c", 0.5, 0.5, 0], ["Ta", "1d", 0.5, 0.5, 0.5], ["O", "2e", 0, 0.5, 0.5], ["O", "2f", 0, 0.5, 0], ["O", "2h", 0.5, 0.5, 0.2493]], "relaxed_in": "r²SCAN", "starting_structure": "a calculated one from the Alexandria database"}, "values": {"electron_mass_mₑ": 0.44, "electron_masses_by_direction_mₑ": {"in the ab plane": 0.3, "along c": "over 50"}, "electron_density_of_states_mass_mₑ": 1.4, "effective_density_of_conduction_states_at_300_K_per_cm3": 3.9e+19, "conduction_bottom_at": "Γ", "distance_to_the_next_conduction_band_eV": 1.54, "hole_mass_mₑ": 1.4, "hole_masses_by_direction_mₑ": {"in the ab plane": 0.94, "along c": "over 50"}, "hole_density_of_states_mass_mₑ": 2.9, "effective_density_of_valence_states_at_300_K_per_cm3": 1.2e+20, "valence_top_at": "M", "distance_to_the_next_valence_band_eV": 0.48}, "ground_state": {"method": "r²SCAN", "program": "dft", "energy_above_hull_meV_per_atom": 59, "magnetic_order": "none"}, "notes_on_the_results": {"notes": ["Electrons, whose edge lies at Γ: 0.30 mₑ in the ab plane and 11000 along c, with a harmonic mean of 0.44. Their density-of-states mass, with all bands and valleys, is 1.35 mₑ. At the edge's own wavevector, the next band lies 1.64 eV higher. Among the states within 0.1 eV of the edge, that vertical distance falls to about 1.54 eV.", "Holes, whose edge lies at M: 0.94 mₑ in the ab plane and 9600 along c, with a harmonic mean of 1.41. Their density-of-states mass, with all bands and valleys, is 2.87 mₑ. At the edge's own wavevector, the next band lies 0.58 eV lower. Among the states within 0.1 eV of the edge, that vertical distance falls to about 0.48 eV.", "The remaining notes are on the crystal's structure and ground state.", "The crystal lies 59 meV per atom above another structure of this formula, one from the Materials Project in space group Fm-3m."]}, "run_times": {"this_property": ["r²SCAN single point with band energies, 3 runs (10 atoms, 64 k-points): from 6 s (bands at 2 k-points) to 15 s (bands at 156 k-points) on 4 vCPUs (AMD EPYC), summing to 31 s.", "r²SCAN single point with band energies, 4 runs (10 atoms, 64 k-points): from 6 s (bands at 252 k-points) to 8 s (bands at 320 k-points) on 16 vCPUs (AMD EPYC), summing to 29 s.", "BoltzTraP2, band interpolation and Boltzmann transport (10 atoms, 2 bands, 662 irreducible k-points): 22 s on 4 vCPUs (AMD EPYC).", "Together these used 11 vCPU-minutes."]}}